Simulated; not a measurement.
{"formula": "Y5CS4", "space_group": "I4/mmm", "property": "plasma frequency and Fermi velocity", "method": {"name": "r²SCAN", "program": "The DFT code and BoltzTraP2 26.3.1", "known_error": "In our tests on 28 metals, its plasma frequencies missed the measured ones by 13% in the median and were mostly too high, most of all in the magnets Fe and FeSn, at 1.7 and 2.6 times the measured."}, "notes": ["BoltzTraP2 interpolated the bands from 273 irreducible k-points. The sums over the Fermi surface are at 300 K, without spin–orbit coupling. The plasma frequency is Drude's, unscreened. All electrons are taken to have one mean free path λ, which isn't calculated. Correlations that make electrons heavier are left out."], "structure": {"cell": {"a": 3.857, "c": 27.425}, "sites": [["Y", "2a", 0, 0, 0], ["Y", "4e", 0, 0, 0.2027], ["Y", "4e", 0, 0, 0.4129], ["C", "2b", 0, 0, 0.5], ["S", "4e", 0, 0, 0.1003], ["S", "4e", 0, 0, 0.3044]], "relaxed_in": "r²SCAN", "starting_structure": "a calculated one from the Alexandria database"}, "values": {"plasma_frequency_eV": 4.38, "rms_fermi_velocity_1e5_m_per_s": 6.8, "resistivity_times_mean_free_path_1e-16_ohm_m2": 18.2, "lowest_plasma_frequency_eV": 2.9, "highest_plasma_frequency_eV": 4.95, "resistivity_times_mean_free_path_along_best_axis_1e-16_ohm_m2": 14.5, "resistivity_times_mean_free_path_along_worst_axis_1e-16_ohm_m2": 36.4}, "ground_state": {"method": "r²SCAN", "program": "dft", "energy_above_hull_meV_per_atom": 72, "magnetic_order": "none"}, "notes_on_the_results": {"notes": ["The plasma frequency is 4.95 eV in the ab plane and 2.90 along c, with a root mean square of 4.38. On their own k-mesh, these sums have 0.32 states per eV and atom at the Fermi level.", "The resistivity times λ is 14.5 × 10⁻¹⁶ Ω m² in the ab plane and 36.4 along c, with a harmonic mean of 18.2."]}, "run_times": {"this_property": ["r²SCAN single point with band energies (10 atoms, 200 k-points, bands at 51 k-points): 15 s on 4 vCPUs (AMD EPYC).", "r²SCAN single point with band energies, 4 runs (10 atoms, 200 k-points): from 8 s (bands at 273 k-points) to 13 s (bands at 320 k-points) on 16 vCPUs (AMD EPYC), summing to 39 s.", "BoltzTraP2, band interpolation and Boltzmann transport, 3 runs (10 atoms, 5 bands): from 4 s (51 irreducible k-points) to 7 s (273 irreducible k-points) on 4 vCPUs (Intel Xeon), summing to 15 s.", "Together these used 12 vCPU-minutes."]}}